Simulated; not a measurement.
{"material": "amorphous SiO₂/largely crystalline HfO₂ with an oxide layer of 75% Ta and 25% Y", "family": "dipole layers between amorphous silica and largely crystalline hafnia", "design": {"dopant": "Ta", "codopant": "Y", "share": 25}, "added_cations_1e14_per_cm2": {"Ta": 5.44, "Y": 1.81}, "method": "Learned potentials made this structure. NEP89 quenched the two films, and PET-MAD relaxed them, and then, with every mass set to 25 u, melted the middle of the stack at 5000 K, held it at 3200 K for 4.5 ps, cooled it to 1400 K in 9 ps and then to 100 K, and relaxed it. r²SCAN at 500 eV (PAW, Γ point, dipole correction) then relaxed it for up to 12 steps, towards 0.12 eV/Å. Atoms tagged 0 stayed where the potentials put them, and those tagged 2 moved as one body. The undoped stacks' and crystalline oxides' values were calculated beforehand in the DFT code, with the same PAW files. A threshold shift is the vacuum step of a blank, which is the same stack with a layer of HfO₂, less this stack's.", "check_against_measurements": "This method missed its check: for six elements, differences between mean shifts were 0.32 V off, where 0.25 was allowed and predicting no change gives 0.44. That supports a large change's direction, and not its size. The other quantities are unchecked. Measured with Y alone, in other stacks: −0.14 V for 0.1 nm of its oxide, and −0.22 V for 0.7 nm (Zheng et al., IEEE Transactions on Electron Devices, 2022).", "limits": "There is no silicon channel, gate metal or fixed charge, and the layer was put at the interface by hand. The potentials have no explicit long-range electrostatics. PET-MAD's energies favour large dipoles more than r²SCAN's do, so it probably exaggerates differences between layers. The slab's free faces can set its gap. The melt's height is fixed by an assumed volume for each oxide, which the added thickness mostly repeats.", "note": "This is one small glass. Its step scatters from glass to glass by 0.6 to 1.2 V, depending on the layer, so only the mean of many is a prediction. A state's shares are as the DFT code divides it among the atoms, and another division would give other shares.", "zero_of_the_shifts": "The blank only adds HfO₂ to HfO₂, which should shift nothing, yet its vacuum step lies 0.26 ± 0.05 V from that of the stack with no layer, for an unknown cause. So the zero of these shifts is unsure by about that much, and those from the blank were mostly more negative than the measured ones. This layer's mean shift is negative from the blank and positive from the stack with no layer, so the calculation doesn't show which way it moves a threshold.", "threshold_shift_of_all_cells_V": {"mean": -0.207, "standard_error": 0.069, "cells": 126, "mean_from_the_stack_with_no_layer": 0.056}, "r2SCAN": {"vacuum_step_hafnia_less_silica_eV": -1.489, "slab_gap_eV": 3.945, "highest_filled_state_shares": {"Si": 0.0, "O": 0.94, "Hf": 0.06, "Ta": 0.0, "Y": 0.0}, "lowest_empty_state_shares": {"Si": 0.0, "O": 0.35, "Hf": 0.14, "Ta": 0.51, "Y": 0.0}, "threshold_shift_V": -0.205, "largest_force_left_eV_per_angstrom": 0.32, "dopants": {"Ta": {"effective_coordination_number": 5.19, "oxygen_bond_angstrom": 1.946, "share_of_its_oxygens_on_Si": 0.26, "share_of_its_oxygens_on_Hf": 0.65}, "Y": {"effective_coordination_number": 5.46, "oxygen_bond_angstrom": 2.279, "share_of_its_oxygens_on_Si": 0.33, "share_of_its_oxygens_on_Hf": 0.67}}, "Si_O_Si_bridges": 42, "oxygens_on_one_Si": 12, "O_O_bonds": 0}, "structure_from_the_learned_potentials": {"cell_angstrom": [10.5, 10.5, 30.0], "elements": "Si O O O O O Si O O O O O Si Si O Si O O O Si O O O Si O Si Si Si O O Si Si O Si Si Si O O O Si Si O Si O O Si O O O O O Si O Si O O O O Si O Si O Si O O O O O O O O O O O O O O O Hf Hf O O O O O Hf Hf Hf Hf O O O O O O O Hf O Hf Hf O Hf O Hf Hf O O O O O Hf O O O O O O Hf O O O Hf O O Hf Hf O Hf O O Hf O Hf Hf O Hf O O O O O O Hf Hf Ta Ta O O O O O O Ta O O O O Ta Y O O Y Ta O O O O O Ta O", "tags": "11011111001111111000010010000111011000100000100000101010101000101110011111122212122121211121221121222221222111211212211212111112221221221112221111111111111111111111111111", "positions_angstrom": [[9.925, 2.984, 11.627], [1.577, 8.658, 13.094], [5.498, 1.942, 7.987], [3.275, 8.991, 14.881], [7.096, 2.946, 13.848], [3.59, 7.969, 10.122], [2.545, 6.855, 9.605], [3.369, 1.978, 17.4], [8.62, 5.064, 6.887], [3.021, 6.167, 8.193], [2.746, 0.655, 12.231], [8.716, 4.031, 11.298], [4.984, 8.398, 10.82], [5.539, 3.19, 13.387], [6.42, 6.22, 14.173], [8.528, 2.239, 14.279], [8.096, 6.477, 12.218], [2.45, 4.68, 5.984], [6.457, 4.384, 8.216], [3.416, 8.642, 6.448], [3.221, 0.674, 7.627], [8.159, 5.896, 9.498], [1.993, 8.897, 7.244], [6.089, 3.212, 7.165], [9.538, 2.254, 13.018], [8.752, 9.887, 7.509], [2.376, 6.126, 6.678], [6.188, 8.374, 7.999], [5.011, 3.895, 6.161], [3.948, 1.542, 10.096], [5.145, 6.132, 13.141], [4.194, 0.886, 11.557], [9.232, 0.253, 6.21], [8.76, 5.638, 10.979], [1.1, 5.381, 11.713], [0.744, 7.982, 7.771], [3.233, 3.182, 7.98], [9.786, 8.64, 7.682], [1.135, 7.605, 9.293], [7.53, 5.58, 8.003], [8.826, 3.444, 6.788], [0.48, 1.343, 7.827], [0.002, 1.269, 6.268], [3.533, 9.895, 5.418], [5.29, 7.272, 11.968], [3.462, 3.5, 6.38], [7.404, 2.807, 6.317], [4.726, 8.61, 7.381], [8.807, 0.345, 8.828], [3.287, 2.171, 5.474], [8.94, 6.479, 14.885], [3.953, 1.818, 8.529], [9.792, 9.176, 16.345], [2.821, 0.724, 6.021], [2.371, 5.735, 10.763], [9.991, 2.781, 5.861], [5.046, 1.93, 12.488], [9.069, 2.975, 8.33], [7.862, 6.901, 13.782], [6.768, 6.92, 7.581], [9.789, 1.638, 8.888], [0.836, 6.633, 6.84], [0.46, 10.311, 16.42], [7.237, 9.408, 7.335], [4.899, 9.912, 11.45], [10.153, 1.905, 10.434], [0.829, 3.781, 11.788], [3.229, 7.18, 5.767], [1.272, 0.677, 5.507], [10.314, 6.057, 11.007], [1.243, 3.233, 15.542], [6.098, 8.458, 9.629], [1.18, 7.231, 18.781], [8.92, 1.783, 20.907], [7.883, 5.595, 17.27], [10.022, 5.384, 24.533], [1.965, 5.39, 24.572], [7.533, 3.642, 22.764], [2.456, 1.833, 19.29], [0.817, 0.134, 24.153], [6.134, 1.991, 20.366], [10.059, 3.634, 22.576], [1.966, 8.884, 24.572], [7.686, 8.518, 13.997], [4.766, 5.396, 24.514], [7.626, 1.706, 19.008], [3.397, 8.889, 23.038], [10.254, 3.571, 20.402], [2.547, 5.563, 18.915], [0.905, 3.138, 18.591], [4.768, 1.895, 24.516], [0.934, 5.258, 20.329], [10.059, 7.136, 22.576], [4.808, 7.141, 22.556], [8.785, 3.569, 18.937], [5.255, 4.582, 12.575], [8.65, 5.392, 23.06], [3.613, 8.892, 20.896], [8.649, 1.892, 23.06], [0.817, 7.137, 24.155], [7.535, 7.144, 22.765], [6.058, 0.144, 24.148], [4.766, 8.893, 24.512], [2.282, 8.91, 19.213], [0.818, 3.636, 24.155], [2.279, 0.136, 22.754], [4.807, 3.639, 22.559], [4.911, 3.462, 14.893], [8.909, 8.903, 20.907], [3.672, 5.568, 20.856], [6.059, 3.643, 24.147], [8.893, 5.398, 20.812], [6.183, 8.884, 20.74], [7.206, 5.394, 24.577], [3.678, 1.734, 20.919], [2.281, 3.639, 22.757], [10.022, 8.892, 24.532], [7.628, 8.845, 19.206], [3.358, 3.689, 19.366], [1.968, 1.885, 24.572], [3.72, 10.478, 18.905], [6.059, 7.144, 24.144], [6.244, 5.366, 20.771], [7.108, 2.065, 17.187], [5.025, 7.161, 20.476], [10.363, 7.06, 20.425], [1.158, 0.19, 19.219], [3.398, 1.888, 23.04], [7.209, 1.895, 24.582], [7.531, 0.145, 22.766], [5.026, 3.742, 20.44], [7.206, 8.895, 24.578], [3.397, 5.391, 23.04], [5.076, 0.095, 20.436], [2.278, 7.139, 22.753], [8.649, 8.894, 23.059], [6.436, 10.47, 18.844], [9.073, 7.144, 18.87], [3.711, 7.276, 18.873], [4.806, 0.142, 22.559], [10.026, 1.886, 24.529], [10.057, 0.132, 22.573], [9.63, 6.932, 16.711], [3.174, 3.268, 15.97], [7.69, 9.599, 15.552], [2.118, 7.306, 14.268], [3.062, 4.888, 17.066], [8.994, 0.087, 19.054], [3.285, 1.168, 14.92], [1.843, 9.709, 17.092], [0.742, 0.167, 14.818], [8.935, 3.244, 15.527], [10.263, 0.165, 20.524], [6.165, 4.179, 18.621], [8.389, 0.737, 14.807], [1.033, 7.169, 15.724], [5.975, 10.145, 15.696], [10.463, 3.258, 16.852], [4.033, 10.457, 16.615], [0.884, 1.899, 20.826], [0.857, 8.881, 20.73], [6.807, 3.936, 16.349], [2.325, 10.348, 13.915], [1.312, 5.928, 13.202], [6.535, 7.075, 19.061], [7.632, 8.497, 17.095], [10.423, 1.256, 16.968], [10.436, 5.12, 17.114], [7.578, 5.422, 19.186], [3.817, 6.363, 14.018]]}, "structure_after_r2SCAN": {"cell_angstrom": [10.5, 10.5, 30.0], "elements": "Si O O O O O Si O O O O O Si Si O Si O O O Si O O O Si O Si Si Si O O Si Si O Si Si Si O O O Si Si O Si O O Si O O O O O Si O Si O O O O Si O Si O Si O O O O O O O O O O O O O O O Hf Hf O O O O O Hf Hf Hf Hf O O O O O O O Hf O Hf Hf O Hf O Hf Hf O O O O O Hf O O O O O O Hf O O O Hf O O Hf Hf O Hf O O Hf O Hf Hf O Hf O O O O O O Hf Hf Ta Ta O O O O O O Ta O O O O Ta Y O O Y Ta O O O O O Ta O", "tags": "11011111001111111000010010000111011000100000100000101010101000101110011111122212122121211121221121222221222111211212211212111112221221221112221111111111111111111111111111", "positions_angstrom": [[9.935, 2.955, 11.566], [1.535, 8.444, 12.938], [5.498, 1.942, 7.987], [3.125, 8.975, 14.772], [6.894, 2.958, 13.553], [3.584, 7.955, 10.107], [2.537, 6.842, 9.601], [3.015, 1.985, 17.05], [8.62, 5.064, 6.887], [3.021, 6.167, 8.193], [2.578, 0.452, 12.021], [8.767, 4.001, 11.151], [4.985, 8.367, 10.79], [5.322, 3.171, 13.161], [6.43, 5.977, 14.033], [8.29, 2.256, 14.065], [8.046, 6.401, 12.082], [2.45, 4.68, 5.984], [6.457, 4.384, 8.216], [3.416, 8.642, 6.448], [3.221, 0.674, 7.627], [8.241, 5.918, 9.435], [1.993, 8.897, 7.244], [6.089, 3.212, 7.165], [9.441, 2.285, 12.944], [8.752, 9.887, 7.509], [2.376, 6.126, 6.678], [6.188, 8.374, 7.999], [5.011, 3.895, 6.161], [3.889, 1.49, 10.061], [5.115, 6.065, 13.026], [4.062, 0.768, 11.481], [9.232, 0.253, 6.21], [8.815, 5.609, 10.903], [1.145, 5.305, 11.704], [0.744, 7.982, 7.771], [3.233, 3.182, 7.98], [9.786, 8.64, 7.682], [1.126, 7.591, 9.294], [7.53, 5.58, 8.003], [8.826, 3.444, 6.788], [0.48, 1.343, 7.827], [0.002, 1.269, 6.268], [3.533, 9.895, 5.418], [5.313, 7.239, 11.914], [3.462, 3.5, 6.38], [7.404, 2.807, 6.317], [4.726, 8.61, 7.381], [8.807, 0.345, 8.828], [3.287, 2.171, 5.474], [8.937, 6.485, 14.707], [3.953, 1.818, 8.529], [9.495, 9.133, 16.123], [2.821, 0.724, 6.021], [2.391, 5.706, 10.743], [9.991, 2.781, 5.861], [4.824, 1.859, 12.399], [9.069, 2.975, 8.33], [7.811, 6.808, 13.632], [6.768, 6.92, 7.581], [9.789, 1.638, 8.888], [0.836, 6.633, 6.84], [0.151, 10.281, 16.092], [7.237, 9.408, 7.335], [4.876, 9.864, 11.427], [10.178, 1.838, 10.428], [0.86, 3.705, 11.722], [3.229, 7.18, 5.767], [1.272, 0.677, 5.507], [10.358, 6.035, 11.06], [0.849, 3.209, 15.26], [6.108, 8.452, 9.621], [0.515, 7.324, 18.282], [8.401, 1.832, 20.512], [7.647, 5.561, 16.982], [9.495, 5.381, 24.128], [1.438, 5.387, 24.167], [7.006, 3.639, 22.359], [2.042, 1.81, 18.896], [0.29, 0.131, 23.748], [5.626, 1.974, 19.996], [9.532, 3.63, 22.171], [1.439, 8.88, 24.168], [7.472, 8.403, 13.736], [4.239, 5.393, 24.109], [7.069, 1.792, 18.55], [2.87, 8.886, 22.633], [9.796, 3.516, 19.992], [1.884, 5.419, 18.314], [0.664, 3.212, 18.304], [4.241, 1.892, 24.111], [0.386, 5.298, 19.918], [9.532, 7.133, 22.171], [4.28, 7.138, 22.151], [8.644, 3.218, 18.271], [5.075, 4.561, 12.34], [8.123, 5.388, 22.655], [3.096, 8.864, 20.486], [8.122, 1.889, 22.655], [0.29, 7.133, 23.75], [7.008, 7.14, 22.36], [5.531, 0.141, 23.743], [4.239, 8.89, 24.107], [1.772, 8.904, 18.781], [0.291, 3.632, 23.75], [1.752, 0.133, 22.35], [4.28, 3.636, 22.155], [4.638, 3.449, 14.622], [8.406, 8.955, 20.519], [3.153, 5.53, 20.516], [5.532, 3.64, 23.742], [8.346, 5.318, 20.342], [5.664, 8.877, 20.32], [6.679, 5.39, 24.172], [3.179, 1.755, 20.537], [1.754, 3.636, 22.353], [9.495, 8.889, 24.127], [7.101, 8.922, 18.828], [2.995, 3.728, 18.915], [1.441, 1.882, 24.167], [3.241, 10.474, 18.563], [5.532, 7.14, 23.74], [5.694, 5.46, 20.351], [6.49, 2.003, 16.713], [4.396, 7.148, 20.053], [9.871, 7.098, 20.057], [0.656, 0.203, 18.84], [2.871, 1.885, 22.636], [6.682, 1.892, 24.177], [7.004, 0.142, 22.361], [4.567, 3.775, 20.074], [6.679, 8.892, 24.173], [2.87, 5.388, 22.635], [4.587, 0.106, 20.07], [1.751, 7.136, 22.348], [8.122, 8.891, 22.654], [5.865, 10.51, 18.392], [8.507, 7.231, 18.573], [3.052, 7.173, 18.468], [4.279, 0.139, 22.154], [9.499, 1.882, 24.124], [9.53, 0.129, 22.168], [9.555, 6.936, 16.563], [2.793, 3.184, 15.547], [7.354, 9.61, 15.18], [2.117, 7.22, 14.221], [2.723, 4.858, 16.567], [8.442, 0.135, 18.661], [3.012, 1.122, 14.644], [1.537, 9.737, 16.77], [0.451, 0.049, 14.479], [8.585, 3.282, 15.325], [9.733, 0.183, 20.119], [5.998, 4.029, 18.355], [8.149, 0.758, 14.581], [0.948, 7.173, 15.614], [5.647, 10.155, 15.054], [10.086, 3.218, 16.632], [3.935, 10.532, 16.375], [0.386, 1.88, 20.458], [0.365, 8.88, 20.332], [6.491, 3.984, 16.006], [2.108, 10.215, 13.716], [1.419, 5.726, 13.223], [5.933, 7.123, 18.573], [7.139, 8.673, 16.772], [10.165, 1.257, 16.627], [10.396, 5.139, 16.996], [7.07, 5.609, 18.82], [3.876, 6.386, 13.99]]}, "run_times": ["melt and quench of 2 cells with the learned potential PET-MAD, 64 runs (170 atoms): 2,291 to 6,774 s each on 4 vCPUs (AMD EPYC, Intel Xeon).", "r²SCAN relaxation, 128 runs (170 atoms): 118 to 1,296 s each on 16 vCPUs (AMD EPYC, Intel Xeon).", "HSE06 single point, 4 runs (170 atoms): 442 to 1,157 s each on 16 vCPUs (AMD EPYC)."]}